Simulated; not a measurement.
{"material": "amorphous Hf₇₀Si₁₆Zr₈Al₆ oxide", "family": "amorphous high-κ oxides", "design": {"base": "Hf", "second": "Si", "second_percent": 16, "third": "Al", "third_percent": 6, "fourth": "Zr", "fourth_percent": 8, "nitrogen": 0}, "nominal_atomic_percent": {"Al": 2.02, "Hf": 23.57, "O": 66.33, "Si": 5.39, "Zr": 2.69}, "method": "One cell of this glass, which learned potentials quenched from the melt and DFT then relaxed. One cell's values scatter about the glass's. Springs kept the hot anions from pairing. So fast a quench leaves more disorder than a real glass has, and the composition may really crystallise or unmix. VASP then calculated the cells in r²SCAN+rVV10 at one k-point, without spin. A cell counts as relaxed if no force is over 0.15 eV/Å. A learned potential proposes how the ions follow a strain or a field, and directions in which it slides are pinned. That can leave one cell's modulus a fifth too high. The moduli are Voigt's averages, an upper bound. Neighbours are counted within 1.32 times the cation's usual distance to its three nearest anions, and their means are over the cations. The mean bond length averages each kind of bond's median. The formation energy is from the elements' crystals and molecules, whose runs had their own cutoff and k-meshes, with no correction. The electrons' responses are plain r²SCAN's. The spectrum is of independent electrons on a finer mesh, with the empty bands raised by HSE06's shift. Tauc's line is fitted where α is 30,000 to 200,000 per cm, and no gap is given where it ends well below the cells' lowest transitions. The index is at 633 nm, from ε∞ in a finite field, with that spectrum's dispersion.", "check_against_measurements": {"summary": "Against measurements on dense films and bulk glasses of oxides and oxynitrides, this method's mean error, and its root-mean-square error in a change, were: density 1% low and 5% (45 cases); Young's modulus 18% low and 21% (29 cases); index 1% high and 3% (34 cases); dielectric constant κ 3% low and 37% (76 cases); Tauc gap 13% low and 23% (31 cases, and 1 with no value). Over amorphous materials of all sorts, they were 1% high and 2% for 50 bond lengths, and 1% high and 13% for 53 coordination numbers. No formation energy or thermal conductivity was compared.", "properties": {"density": {"bar": "met", "least_change_taken_as_resolved": "12%"}, "Young's modulus": {"bar": "missed, with an error in a change of 21% (23% among films), against a bar of 11% and 64% for predicting no change", "least_change_taken_as_resolved": "26%"}, "refractive index": {"bar": "missed, with an error in a change of 4.1% among films, against a bar of 3.5% and 19% for predicting no change", "least_change_taken_as_resolved": "7%"}, "dielectric constant κ": {"bar": "missed, with an error in a change of 37% (45% among films), against a bar of 15% and 90% for predicting no change", "least_change_taken_as_resolved": "57%"}, "Tauc gap": {"bar": "missed, with an error in a change of 23%, against a bar of 9% and 39% for predicting no change", "least_change_taken_as_resolved": "26%"}, "mean bond length": {"bar": "missed, with an error in a change of 2.7% among films, against a bar of 2% and 22% for predicting no change", "least_change_taken_as_resolved": "4%"}, "mean coordination number": {"bar": "missed, with an error in a change of 13% (15% among films), against a bar of 10% and 69% for predicting no change", "least_change_taken_as_resolved": "17%"}}}, "atoms_in_the_cell": {"Al": 2, "Hf": 24, "O": 67, "Si": 6, "Zr": 2}, "density_g_per_cm3": 7.54, "youngs_modulus_gpa": 122.987, "mean_coordination": 5.647, "mean_bond_length_angstrom": 2.015, "formation_energy_ev_per_atom": -3.528, "static_dielectric_constant": 16.568, "refractive_index": 1.969, "tauc_gap_ev": 5.443, "bulk_modulus_gpa": 105.833, "shear_modulus_gpa": 47.074, "electronic_dielectric_constant": 3.775, "hse06_gap_between_levels_at_gamma_ev": 5.333, "failures": [], "structure_from_the_learned_potential": {"cubic_cell_side_angstrom": 10.887, "positions_angstrom": {"Al": [[8.929, 6.723, 8.705], [0.47, 10.284, 8.087]], "Hf": [[7.988, 1.438, 0.694], [6.243, 9.175, 10.224], [2.717, 4.854, 1.903], [3.628, 10.701, 0.939], [10.675, 10.705, 3.292], [7.074, 9.377, 2.91], [5.666, 1.295, 3.652], [1.562, 8.204, 2.916], [0.537, 5.319, 8.058], [10.375, 5.199, 2.788], [9.377, 3.906, 10.08], [3.236, 2.672, 6.402], [7.633, 6.61, 0.887], [9.77, 9.256, 0.101], [3.672, 6.298, 7.759], [4.775, 7.386, 1.897], [0.409, 2.042, 1.0], [2.269, 7.618, 10.267], [4.345, 10.821, 7.935], [4.856, 4.615, 4.551], [10.453, 2.668, 6.42], [7.197, 3.052, 6.191], [1.745, 1.8, 9.007], [8.164, 0.447, 8.398]], "O": [[0.072, 3.804, 4.261], [8.742, 10.051, 4.007], [6.578, 7.409, 2.785], [5.397, 9.45, 1.433], [10.828, 9.052, 2.065], [8.461, 10.279, 6.674], [9.95, 10.318, 9.213], [9.255, 5.463, 1.177], [6.167, 5.277, 1.453], [1.565, 3.498, 7.543], [3.732, 4.658, 6.228], [10.0, 3.809, 8.074], [7.725, 10.557, 10.47], [6.614, 3.62, 7.958], [0.891, 1.58, 2.958], [4.028, 3.74, 0.937], [8.47, 7.807, 10.03], [1.595, 10.081, 3.87], [2.576, 9.07, 0.961], [1.526, 2.176, 5.4], [5.071, 9.566, 6.465], [9.211, 6.237, 3.941], [0.721, 7.671, 4.647], [2.102, 1.132, 0.181], [8.887, 4.024, 5.761], [1.115, 6.269, 2.401], [6.628, 4.955, 5.278], [8.256, 8.614, 1.406], [3.23, 6.515, 0.814], [9.856, 6.53, 7.153], [3.493, 8.035, 8.813], [4.623, 10.438, 10.043], [7.339, 1.279, 4.954], [3.591, 8.385, 3.277], [8.646, 1.864, 7.026], [0.441, 2.969, 10.113], [5.879, 7.38, 0.069], [5.668, 10.155, 4.134], [3.962, 0.662, 2.753], [5.144, 2.656, 5.343], [2.074, 5.823, 9.278], [4.064, 5.804, 3.153], [0.298, 1.17, 7.694], [7.564, 5.031, 10.055], [8.521, 2.06, 9.688], [1.676, 6.531, 6.827], [7.043, 0.588, 2.315], [3.618, 0.647, 6.031], [9.381, 2.89, 1.085], [7.287, 7.928, 5.771], [3.623, 1.965, 8.248], [2.784, 3.594, 3.675], [2.743, 8.67, 5.987], [5.042, 7.025, 6.575], [0.422, 8.273, 10.263], [10.169, 5.759, 9.587], [9.967, 0.391, 1.292], [6.454, 2.678, 0.597], [10.016, 0.981, 4.997], [6.426, 8.676, 8.325], [6.197, 0.621, 8.12], [7.471, 6.112, 7.845], [0.966, 3.828, 1.771], [5.611, 3.284, 2.979], [5.031, 5.433, 8.934], [2.145, 10.683, 8.647], [0.384, 8.958, 7.015]], "Si": [[5.587, 3.775, 1.384], [1.286, 7.981, 6.123], [6.05, 8.279, 6.766], [8.576, 0.229, 5.323], [1.351, 2.847, 3.924], [6.565, 5.039, 8.718]], "Zr": [[3.66, 9.89, 4.771], [8.348, 6.169, 5.708]]}}, "structure_relaxed_by_dft": {"cubic_cell_side_angstrom": 10.826, "positions_angstrom": {"Al": [[8.875, 6.739, 8.605], [0.465, 10.224, 8.072]], "Hf": [[7.962, 1.443, 0.744], [6.263, 9.097, 10.19], [2.686, 4.84, 1.891], [3.637, 10.655, 0.94], [10.614, 10.63, 3.297], [7.032, 9.294, 2.941], [5.627, 1.28, 3.682], [1.521, 8.107, 2.87], [0.535, 5.305, 8.003], [10.263, 5.022, 2.69], [9.331, 3.949, 10.067], [3.247, 2.647, 6.397], [7.578, 6.553, 0.902], [9.701, 9.22, 0.114], [3.642, 6.317, 7.639], [4.728, 7.348, 1.884], [0.413, 1.994, 0.999], [2.273, 7.652, 10.162], [4.315, 10.697, 7.922], [4.83, 4.605, 4.529], [10.412, 2.669, 6.387], [7.162, 3.042, 6.169], [1.739, 1.801, 8.973], [8.128, 0.483, 8.397]], "O": [[0.07, 3.732, 4.24], [8.702, 9.976, 4.021], [6.523, 7.339, 2.784], [5.381, 9.39, 1.434], [10.75, 8.991, 2.029], [8.458, 10.215, 6.698], [9.909, 10.314, 9.204], [9.24, 5.428, 1.028], [6.149, 5.216, 1.474], [1.56, 3.474, 7.519], [3.719, 4.64, 6.209], [9.939, 3.804, 8.055], [7.702, 10.525, 10.44], [6.542, 3.605, 7.921], [0.907, 1.539, 2.949], [3.985, 3.729, 0.899], [8.393, 7.806, 9.946], [1.576, 9.991, 3.852], [2.563, 9.043, 0.947], [1.545, 2.141, 5.394], [5.037, 9.498, 6.414], [9.092, 6.124, 3.78], [0.627, 7.655, 4.6], [2.104, 1.119, 0.191], [8.868, 4.017, 5.737], [1.047, 6.169, 2.428], [6.623, 4.912, 5.222], [8.165, 8.574, 1.382], [3.149, 6.52, 0.816], [9.806, 6.512, 7.058], [3.509, 8.085, 8.698], [4.636, 10.374, 10.006], [7.3, 1.254, 4.966], [3.54, 8.322, 3.252], [8.612, 1.87, 7.001], [0.438, 2.976, 10.083], [5.835, 7.307, 0.072], [5.624, 10.082, 4.122], [3.922, 0.639, 2.773], [5.138, 2.654, 5.336], [2.08, 5.867, 9.185], [4.034, 5.775, 3.127], [0.309, 1.16, 7.659], [7.49, 5.028, 9.994], [8.501, 2.09, 9.693], [1.647, 6.451, 6.707], [7.011, 0.587, 2.345], [3.63, 0.643, 5.99], [9.339, 2.919, 1.2], [7.28, 7.92, 5.672], [3.615, 1.924, 8.231], [2.792, 3.574, 3.663], [2.714, 8.582, 5.957], [5.057, 6.965, 6.458], [0.418, 8.255, 10.166], [10.109, 5.794, 9.496], [9.898, 0.384, 1.3], [6.395, 2.631, 0.58], [9.972, 0.984, 4.981], [6.397, 8.627, 8.266], [6.17, 0.607, 8.082], [7.428, 6.088, 7.764], [0.991, 3.757, 1.768], [5.553, 3.241, 2.963], [4.973, 5.464, 8.856], [2.137, 10.603, 8.633], [0.367, 8.895, 7.005]], "Si": [[5.538, 3.73, 1.368], [1.235, 7.927, 6.067], [6.046, 8.236, 6.695], [8.545, 0.215, 5.337], [1.376, 2.8, 3.917], [6.503, 5.041, 8.655]], "Zr": [[3.612, 9.828, 4.734], [8.331, 6.13, 5.608]]}}, "run_times": ["melt and quench on the learned potential PET-MAD-S 1.6 (with VASP's single points, to correct its pressure), 6 runs (98 to 101 atoms): 6,373 to 6,859 s each on 4 vCPUs (AMD EPYC).", "r²SCAN+rVV10 relaxation in VASP, 6 runs (98 to 101 atoms): 272 to 1,743 s each on 16 vCPUs (AMD EPYC, Intel Xeon).", "r²SCAN response to a field in VASP, 4 runs (98 to 101 atoms): 800 to 1,849 s each on 16 vCPUs (AMD EPYC, Intel Xeon).", "r²SCAN+rVV10 force constants in VASP, 4 runs (98 to 101 atoms): 730 to 1,107 s each on 16 vCPUs (AMD EPYC, Intel Xeon).", "r²SCAN+rVV10 elastic constants in VASP, 6 runs (98 to 101 atoms): 823 to 1,666 s each on 16 vCPUs (AMD EPYC, Intel Xeon).", "HSE06 levels in VASP, 4 runs (98 to 101 atoms): 172 to 268 s each on 16 vCPUs (AMD EPYC).", "r²SCAN optical spectrum in VASP, 4 runs (98 to 101 atoms): 778 to 854 s each on 16 vCPUs (AMD EPYC)."]}